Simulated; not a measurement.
{"formula": "SrBe2H6", "space_group": "C2/m", "property": "electric field gradients and quadrupole couplings", "method": {"name": "r²SCAN", "program": "dft", "known_error": "In our tests on 74 crystals, 83 quadrupole couplings of various elements lay typically 10% from the measured ones, and within 25% four times in five, though small ones can be far off."}, "notes": ["The gradients are for atoms at rest. Vzz is the tensor's principal value of largest size. A coupling is the size of eQVzz/h, for the isotope's tabulated quadrupole moment Q (Stone, IAEA, INDC(NDS)-0833, 2021). A site's number counts its element's sites in the structure's order.", "Our tests had no ²H.", "The remaining notes are on the crystal's structure and ground state.", "The gap in r²SCAN is typically 20 to 30% too narrow, by our tests."], "caution": "Some of these results are doubtful; see the notes after them.", "structure": {"cell": {"a": 5.149, "b": 7.536, "c": 4.509, "beta": 100.33}, "sites": [["Sr", "2a", 0, 0, 0], ["Be", "4h", 0, 0.3628, 0.5], ["H", "4i", 0.3114, 0, 0.5687], ["H", "8j", 0.1268, 0.2788, 0.761]], "relaxed_in": "r²SCAN", "starting_structure": "a calculated one from the Alexandria database"}, "values": {"sites": {"Sr": {"Vzz_1e21_V_per_m2": -4.99, "asymmetry": 0.71, "isotope": "87Sr", "quadrupole_coupling_size_MHz": 36.8, "highest_NQR_line_MHz": 5.88}, "Be": {"Vzz_1e21_V_per_m2": 0.67, "asymmetry": 0.85, "Vzz_axis": "at 89° to the line to its nearest atom, an H", "isotope": "9Be", "quadrupole_coupling_size_MHz": 0.861, "highest_NQR_line_MHz": 0.48}, "H1": {"Vzz_1e21_V_per_m2": -0.68, "asymmetry": 0.05, "isotope": "2H", "quadrupole_coupling_size_MHz": 0.047, "highest_NQR_line_MHz": 0.036}, "H2": {"Vzz_1e21_V_per_m2": 1.0, "asymmetry": 0.28, "isotope": "2H", "quadrupole_coupling_size_MHz": 0.069, "highest_NQR_line_MHz": 0.057}}}, "ground_state": {"method": "r²SCAN", "program": "dft", "energy_above_hull_meV_per_atom": 41, "magnetic_order": "none"}, "notes_on_the_results": {"notes": ["Where the asymmetry is near 1, Vzz's sign and axis say little."]}, "run_times": {"this_property": ["r²SCAN single point with electric field gradients (9 atoms, 490 k-points): 13 s on 4 vCPUs (Intel Xeon)."]}}